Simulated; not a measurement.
{"formula": "RbYS2", "space_group": "R-3m", "property": "surface energy and band edges", "of": {"face": "(1 0 -1 1)", "termination": "half a plane of Rb, with S at 0.80 Å beneath it as cut"}, "method": {"name": "r²SCAN+rVV10 on a slab, with HSE06 for the band edges that are marked so", "program": "dft", "known_error": "In our tests on ten faces, ionisation energies were on average 0.4 eV off in HSE06 and 0.8 in r²SCAN, and up to 1.1 and 1.7 too low (MgO), and seven faces' affinities 0.3 and 0.4 eV off on average, and up to 0.9 and 1.2; the surface energy is untested."}, "notes": ["The band edges are the crystal's own, and leave out the face's states in the gap.", "The cut leaves half of one plane on each side, and a face that ends in a whole plane can have very different values.", "The cut breaks 9.6 Rb–S (3.30 Å) and 6.4 Y–S (2.76 Å) bonds per nm², for the two new faces together.", "The slab is bare and stoichiometric. A learned potential (PET-OMat) chose its cut and starting positions, from which r²SCAN+rVV10 relaxed it, with its middle held. A reconstruction may have been missed.", "The remaining notes are on the crystal's structure and ground state.", "The gap in r²SCAN+rVV10 is typically 20 to 30% too narrow, by our tests."], "values": {"surface_energy_J_per_m2": 0.69, "ionisation_energy_eV": 4.55, "electron_affinity_eV": 1.9, "ionisation_energy_hse06_eV": 4.88, "electron_affinity_hse06_eV": 1.62, "gap_at_face_eV": 2.53, "filled_surface_states_above_valence_top_eV": 0.12, "tensile_surface_stress_averaged_over_directions_N_per_m": 0.5, "outer_atoms_move_out_from_slab_middle_A": {"Rb": 0.24}}, "structure": {"cell": {"a": 4.046, "c": 22.828}, "sites": [["Rb", "3a", 0, 0, 0], ["Y", "3b", 0, 0, 0.5], ["S", "6c", 0, 0, 0.2313]], "relaxed_in": "r²SCAN+rVV10", "starting_structure": "a measured one from the Crystallography Open Database", "slab": {"atoms": 56, "thickness_A": 24.2, "surface_cell": {"a": 7.96, "b": 8.09, "gamma": 75.3}}}, "ground_state": {"method": "r²SCAN+rVV10", "program": "dft", "energy_above_hull_meV_per_atom": 0, "magnetic_order": "none"}, "run_times": {"this_property": ["The learned potential PET-OMat, first guess at the structure, which DFT may not use (4 atoms): 8 s on 4 vCPUs (AMD EPYC).", "The learned potential PET-OMat, screening and relaxations of candidate slabs, 3 runs (at most 128 atoms): from 19 s (1 face) to 1.8 min (13 faces) on 16 vCPUs (AMD EPYC), summing to 3.2 min.", "r²SCAN+rVV10 relaxation in a fixed cell, 6 runs (cell with vacuum): from 14 s (20 atoms, 8 k-points, 4 steps) to 49 s (40 atoms, 6 k-points, 6 steps) on 16 vCPUs (Intel Xeon), summing to 2.8 min.", "r²SCAN+rVV10 single point, 7 runs: from 6 s (4 atoms, 135 k-points) to 33 s (16 atoms, 15 k-points, cell with vacuum) on 4 vCPUs (Intel Xeon), summing to 2.1 min.", "r²SCAN+rVV10 single point, 5 runs (cell with vacuum): from 11 s (24 atoms, 15 k-points) to 39 s (56 atoms, 9 k-points) on 16 vCPUs (Intel Xeon), summing to 1.9 min.", "r²SCAN+rVV10 single point with band energies, 3 runs (cell with vacuum): from 24 s (24 atoms, 15 k-points, bands at 26 k-points) to 1.7 min (56 atoms, 9 k-points, bands at 20 k-points) on 16 vCPUs (Intel Xeon), summing to 2.8 min.", "r²SCAN+rVV10 single point with band energies, 2 runs (4 atoms, bands at 1 k-point): 4 s (64 k-points) and 7 s (100 k-points) on 4 vCPUs (Intel Xeon).", "HSE06 single point, 4 runs: from 11 s (4 atoms, 100 k-points) to 67 s (40 atoms, 4 k-points, cell with vacuum) on 16 vCPUs (Intel Xeon), summing to 2.5 min.", "Together these used 3.7 vCPU-hours.", "These runs were for 3 cuts of its faces together."]}}